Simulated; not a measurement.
{"formula": "La2Au3Ga5", "space_group": "Ibam", "property": "Bader charges", "method": {"name": "r²SCAN, with Bader's analysis of the density", "program": "our DFT code", "known_error": "In our tests on over 100 crystals, our DFT code's and VASP's mean charges of an element differed by 0.01 e in the median, and by about 0.3 e at most, in perchlorates, where our DFT code's match a calculation with all the electrons."}, "notes": ["Sites are numbered by element in the order of the structure's list, and are given only where an element's atoms differ by 0.05 e or more.", "A Bader charge is not an oxidation state: in a salt it's usually smaller, and in an alloy it also counts how the atoms share the space.", "Our own script averages the atoms' charges, and gives any maximum of the density on a bond between two like atoms of a non-metal or metalloid to those atoms.", "Electrons between the atoms, as in an electride, count as an atom's unless the density has a maximum there.", "The values leave out spin–orbit coupling."], "values": {"mean_charges_e": {"La": 1.59, "Au": -1.2, "Ga": 0.08}, "charges_of_unlike_sites_e": {"Au1": -0.96, "Au2": -1.32, "Ga1": 0.28, "Ga2": 0.06, "Ga3": 0.01}, "mean_basin_volumes_Å3": {"La": 22.6, "Au": 25.2, "Ga": 17.0}}, "structure": {"cell": {"a": 10.588, "b": 12.426, "c": 6.254}, "sites": [["La", "8j", 0.2386, 0.3732, 0], ["Au", "4a", 0, 0, 0.25], ["Au", "8j", 0.1198, 0.6321, 0], ["Ga", "4b", 0.5, 0, 0.25], ["Ga", "8g", 0, 0.2352, 0.25], ["Ga", "8j", 0.1425, 0.118, 0]], "relaxed_in": "r²SCAN", "starting_structure": "a calculated one from the Alexandria database"}, "ground_state": {"method": "r²SCAN", "program": "our DFT code", "energy_above_hull_meV_per_atom": 0, "magnetic_order": "none"}, "run_times": {"this_property": ["Our DFT code, r²SCAN single point with Bader charges (20 atoms, 256 k-points): 25 s on 16 vCPUs (AMD EPYC)."]}}